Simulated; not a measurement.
{"formula": "Ta6RhIr5", "space_group": "Immm", "property": "electric field gradients and quadrupole couplings", "method": {"name": "r²SCAN", "program": "our DFT code", "known_error": "In our tests on 74 crystals, 83 quadrupole couplings of various elements lay typically 10% from the measured ones, and within 25% four times in five, though small ones can be far off."}, "notes": ["The gradients are for atoms at rest. Vzz is the tensor's principal value of largest size. A coupling is the size of eQVzz/h, for the isotope's tabulated quadrupole moment Q (Stone, IAEA, INDC(NDS)-0833, 2021). A site's number counts its element's sites in the structure's order. The gradients are calculated with harder PAW data than usual, which can change the gradients at elements other than Ir by about a tenth.", "Spin–orbit coupling is left out, which can move the gradients at and beside Ta and Ir. In our tests it moved some heavy elements' by next to nothing, and Bi's in Bi₂Se₃ by over half."], "caution": "Some of these results are doubtful; see the notes after them.", "structure": {"cell": {"a": 4.056, "b": 7.679, "c": 12.169}, "sites": [["Ta", "4g", 0, 0.2497, 0], ["Ta", "8l", 0, 0.2501, 0.3332], ["Rh", "2b", 0, 0.5, 0.5], ["Ir", "2c", 0.5, 0.5, 0], ["Ir", "4i", 0, 0, 0.1657], ["Ir", "4j", 0.5, 0, 0.3332]], "relaxed_in": "r²SCAN", "starting_structure": "a calculated one from the Alexandria database"}, "values": {"sites": {"Ta1": {"Vzz_1e21_V_per_m2": -2.76, "asymmetry": 0.55, "isotope": "181Ta", "quadrupole_coupling_size_MHz": 211, "highest_NQR_line_MHz": 43.9}, "Ta2": {"Vzz_1e21_V_per_m2": 3.66, "asymmetry": 0.26, "isotope": "181Ta", "quadrupole_coupling_size_MHz": 280, "highest_NQR_line_MHz": 59.7}, "Rh": {"Vzz_1e21_V_per_m2": 2.6, "asymmetry": 0.06}}}, "ground_state": {"method": "r²SCAN", "program": "our DFT code", "energy_above_hull_meV_per_atom": 12, "magnetic_order": "none"}, "notes_on_the_results": {"notes": ["At Ir2, a coarser mesh of k-points changes the gradient by 11%.", "At Ir3, a coarser mesh of k-points changes the gradient by 6%.", "By Löwdin's projections, Ir1's d orbitals hold 7.90 electrons, and dxy + dx²−y² − (dxz + dyz)/2 − dz² is +0.03, with z along the axis of Vzz; Ir2's d orbitals hold 7.91 electrons, and dxy + dx²−y² − (dxz + dyz)/2 − dz² is +0.01, with z along the axis of Vzz; Ir3's d orbitals hold 7.92 electrons, and dxy + dx²−y² − (dxz + dyz)/2 − dz² is 0.00, with z along the axis of Vzz. These counts move charge from anions to cations, so they compare only between sites with like neighbours, and to about 0.03 electron. A positive imbalance makes Vzz more positive, but uneven p orbitals, which aren't counted, often outweigh it.", "The gradient at Ir1, Ir2 and Ir3 is less sure than the known error says. In our repeats of gradients over 0.3 × 10²¹ V/m² that passed our other checks, our DFT code's and VASP's sizes differed by over a quarter at 17 of 48 sites of Ni and 12 of 44 of Ir, against 4% of all others.", "At Ta1, Ta2 and Rh, a coarser mesh of k-points may change the gradient by up to a quarter, or by 0.04 × 10²¹ V/m² where it is small."]}, "run_times": {"this_property": ["Our DFT code, r²SCAN single point with electric field gradients, 2 runs (12 atoms, 800 eV cutoff): 58 s (540 k-points) and 2.9 min (1,080 k-points) on 16 vCPUs (AMD EPYC).", "Our DFT code, r²SCAN single point (12 atoms, 540 k-points): 16 s on 16 vCPUs (AMD EPYC).", "Together these used 66 vCPU-minutes."]}}